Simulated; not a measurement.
{"conductor": "Al3Sc (L12)", "space_group": "Pm-3m (221)", "shape": "a free-standing wire along [100]", "atoms_in_the_bare_cut's_repeat": "Al6Sc2", "nominal_diameter_nm_at_r²SCAN's_lattice": 0.65, "series": ["The wires of Al3Sc (L12) along [100]"], "about": "The ballistic conductance counts the channels that are open along the current, with the atoms at rest. It's the most that this perfect periodic structure could pass, with ideal contacts, and isn't a resistivity: a real line conducts far less once it's longer than a mean free path, and roughness can scatter its surface's states most.", "method": "Plane-wave PAW DFT in VASP, in r²SCAN, PBEsol and RPBE, at 450 eV, with the datasets Al and Sc_sv, about 11 Å of vacuum and no dipole correction. The structure is r²SCAN's, and in PBEsol and RPBE it's scaled evenly to that method's own bulk volume, without being relaxed again. The self-consistent run, which gives the work function, has a Gaussian smearing of 0.06 eV, and k-points that span 60 Å or more. In its fixed potential we took the bands and their slopes at 72 k-points in r²SCAN, on a mesh that is 5 times as fine near the Fermi level. Our own script then continued each level linearly across its cell of that mesh, found the chemical potential at 300 K, and averaged the number of open channels over the electrons' energies. The bulk's values are calculated likewise, along the same direction. The nominal diameter and cross-section are those of a cylinder that holds the conductor's atoms at the bulk's mean volume for an atom. The excess energy is at 0 K, over as much of the bulk crystal as its atoms make. 1 fΩ m² is 10⁻¹⁵ Ω m², and one quantum is 77.5 µS.", "structure_found_by": "Of the round cuts of about this diameter through the crystal, we took the one that breaks the fewest bonds for its girth and keeps near the formula, by a count of bonds and not by DFT. It keeps r²SCAN's bulk lattice along its axis, in the shortest repeat. PBEsol relaxed all its atoms, both as cut and from a shaken start with no symmetry. The shaken one ended no lower, to within 5 meV, so r²SCAN then relaxed the other. Longer repeats and other packings weren't searched, so it needn't be the lowest form, and a real wire might reconstruct or break up. r²SCAN's relaxation has 0.1 eV of smearing, and k-points that span 40 Å or more. With those it also tried a start with parallel moments and one with mixed signs. No moment of 0.1 μB stayed that lowers the cell by 3 meV, so the final runs start with no spin. r²SCAN was also searched again with its final run's settings, from parallel and mixed moments, and the lowest settled state is taken if it's over 3 meV lower, in that method alone and with no further relaxation. A gain of under 30 meV must also pass 3 meV on denser k-points. We also relaxed it once more from the start that gave r²SCAN's second state, but that didn't end clearly lower, so it isn't used.", "tests": "Our sums gave free electrons' exact conductance within 1% in one, two and three dimensions, but they can miscount at a node or a small gap, usually upwards, unless the mesh there is very fine. Several metals' bulk conductances are within about 1% of those that a second code, our DFT code, gave by another method, and CoSi's and CuAl2's within 3%. A finer mesh moved most tested bulks' by at most about 1%. In six wires, of Cu, Ru, Mo, NiAl, CoSi and NbAs, a cutoff of 600 eV, 5 Å more vacuum or denser k-points in the self-consistent run moved r²SCAN's conductance by at most 1.3%, its excess energy by 0.2% and its work function by 0.09 eV (2%). Two other settings matter more. ", "lab_check": "The conductance hasn't been checked against measurements. The work functions missed our check, on 24 clean faces of ten elements, in films of 1.5 nm or more, against Derry, Kern and Worth's recommended values (as arXiv:1902.07811 quotes them). On average r²SCAN's were 0.28 eV (5.9%) off, PBEsol's 0.20 eV (4.2%) and RPBE's 0.41 eV (8.7%), mostly too low, where our mark was 5%. Their changes between faces were 38 to 43% off, against a mark of 35%, though about 89% had the right sign.", "doubts": ["Some of these results are doubtful; see the notes after them."], "results": {"r²SCAN": {"ballistic_conductance_along": {"[100]": {"in_quanta_of_2e2_over_h": 3.84, "per_area_of_the_cross_section_per_fOhm_m2": 0.89, "the_bulk's_per_fOhm_m2": 0.581, "over_the_bulk's": 1.53, "quanta_with_the_chemical_potential_shifted_by_eV": {"-0.2": 2.62, "-0.1": 3.87, "+0.1": 2.46, "+0.2": 3.06}, "conductivity_over_the_bulk's_if_all_states_had_one_lifetime": 0.805}}, "density_of_states_at_the_chemical_potential_per_eV_and_atom_of_the_conductor": 0.652, "the_bulk's_density_of_states": 0.291, "work_function_eV": 3.74, "excess_energy_eV_per_atom": 1.128, "excess_energy_per_nominal_surface_J_m2": 1.73, "another_state_of_the_spins": {"from": "larger starting moments", "moments_muB": {"least": 0.0, "most": 0.09, "sum": 0.16}, "check": "With k-points that span 150 Å, starting from larger moments lowered the cell by -0.12 meV at best, perhaps in another state. That is under 3 meV, so the relaxation's own state is kept.", "conductance_per_area_per_fOhm_m2": {"[100]": 0.713}}}, "PBEsol": {"lengths_scaled_by": 0.9967, "ballistic_conductance_along": {"[100]": {"in_quanta_of_2e2_over_h": 3.73, "per_area_of_the_cross_section_per_fOhm_m2": 0.872, "the_bulk's_per_fOhm_m2": 0.584, "over_the_bulk's": 1.49, "quanta_with_the_chemical_potential_shifted_by_eV": {"-0.2": 2.69, "-0.1": 3.76, "+0.1": 2.32, "+0.2": 2.99}, "conductivity_over_the_bulk's_if_all_states_had_one_lifetime": 0.747}}, "density_of_states_at_the_chemical_potential_per_eV_and_atom_of_the_conductor": 0.731, "the_bulk's_density_of_states": 0.31, "work_function_eV": 3.73, "excess_energy_eV_per_atom": 1.167, "excess_energy_per_nominal_surface_J_m2": 1.8}, "RPBE": {"lengths_scaled_by": 1.0122, "ballistic_conductance_along": {"[100]": {"in_quanta_of_2e2_over_h": 3.72, "per_area_of_the_cross_section_per_fOhm_m2": 0.843, "the_bulk's_per_fOhm_m2": 0.574, "over_the_bulk's": 1.47, "quanta_with_the_chemical_potential_shifted_by_eV": {"-0.2": 2.54, "-0.1": 3.5, "+0.1": 2.37, "+0.2": 3.09}, "conductivity_over_the_bulk's_if_all_states_had_one_lifetime": 0.73}}, "density_of_states_at_the_chemical_potential_per_eV_and_atom_of_the_conductor": 0.761, "the_bulk's_density_of_states": 0.328, "work_function_eV": 3.63, "excess_energy_eV_per_atom": 0.978, "excess_energy_per_nominal_surface_J_m2": 1.46}}, "agreement_on_the_conductance_per_area": {"[100]": {"range_across_methods_as_percent_of_their_mean": 5, "it_is": "above the bulk's in every method"}}, "inside_the_wire": {"about": "In r²SCAN. The shares of the conductance along [100] weigh each state by its projections on the atoms' spheres, which favour d orbitals.", "a_bond_joins_atoms_of_the_ideal_cut_within_A": 3.47, "percent_of_the_bulk's_bonds_lost": 44, "mean_change_in_a_bond's_length_percent": -2.3, "widest_distance_across_between_nuclei_A": 5.3, "percent_of_atoms_that_lost_a_bond": 100, "percent_of_the_conductance_on_those": 100}, "structure_in_r²SCAN": {"repeat_A": [[4.0866, 0.0, 0.0]], "currents'_directions": {"[100]": [1.0, 0.0, 0.0]}, "atoms_A": [["Al", 2.043, 3.676, 7.575], ["Sc", 0.0, 3.95, 5.427], ["Al", 0.0, 6.116, 7.522], ["Al", 2.044, 5.985, 6.041], ["Al", 0.0, 1.945, 7.475], ["Sc", 0.0, 4.015, 9.494], ["Al", 2.043, 1.941, 5.591], ["Al", 2.044, 5.972, 9.072]]}, "notes_on_the_results": {"doubts": ["In r²SCAN two starts ended in different states of the spins. "]}, "run_times": ["r²SCAN relaxation of a bulk crystal, in VASP (4 atoms): 21 s on 16 vCPUs (AMD EPYC).", "r²SCAN bands of a bulk crystal, in VASP (4 atoms): 249 s on 32 vCPUs (Intel Xeon).", "PBEsol relaxation of a bulk crystal, in VASP, 2 runs (4 atoms): 11 to 19 s each on 16 vCPUs (AMD EPYC).", "PBEsol bands of a bulk crystal, in VASP (4 atoms): 132 s on 32 vCPUs (AMD EPYC).", "RPBE relaxation of a bulk crystal, in VASP, 2 runs (4 atoms): 11 to 17 s each on 16 vCPUs (AMD EPYC).", "RPBE bands of a bulk crystal, in VASP (4 atoms): 50 s on 32 vCPUs (AMD EPYC).", "PBEsol relaxation of a wire, in VASP, 2 runs (8 atoms): 124 to 180 s each on 16 vCPUs (AMD EPYC, Intel Xeon).", "r²SCAN relaxation of a wire, in VASP (8 atoms): 170 s on 16 vCPUs (AMD EPYC).", "r²SCAN single point of a wire, in VASP, 7 runs (8 atoms): 155 to 582 s each on 16 vCPUs (AMD EPYC, Intel Xeon).", "r²SCAN bands of a wire, in VASP, 2 runs (8 atoms): 875 to 1,189 s each on 16 vCPUs (AMD EPYC, Intel Xeon).", "r²SCAN single point of a bulk crystal, in VASP (4 atoms): 74 s on 16 vCPUs (AMD EPYC).", "PBEsol bands of a wire, in VASP (8 atoms): 193 s on 16 vCPUs (AMD EPYC).", "PBEsol single point of a bulk crystal, in VASP (4 atoms): 25 s on 16 vCPUs (AMD EPYC).", "RPBE bands of a wire, in VASP (8 atoms): 276 s on 16 vCPUs (Intel Xeon).", "RPBE single point of a bulk crystal, in VASP (4 atoms): 29 s on 16 vCPUs (Intel Xeon).", "r²SCAN relaxation and then bands of a wire, in VASP (8 atoms): 2,172 s on 16 vCPUs (AMD EPYC)."]}